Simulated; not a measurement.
{"formula": "In4AsP3", "space_group": "P-43m", "property": "a dopant's or impurity's charge states, levels and formation energy", "of": {"defect": "interstitial Pd"}, "series": ["Guests between the atoms in In4AsP3 (P-43m)", "Pd between the atoms in different crystals"], "results": {"r²SCAN+rVV10": {"method": {"name": "r²SCAN+rVV10 supercell at one k-point, searched from several starting structures in PBEsol, corrected for its size, and set against HSE06's band edges, with the energies of the states that are stable or nearly so from a larger supercell of 96 atoms at four k-points", "program": "VASP 6.6.1 for the supercells and the alignment of the band edges, and our DFT code for the host's permittivities, gap in HSE06 and competing phases, with our own scripts for the search, the relaxations and the size correction", "known_error": "As it's run here, against 10 measured levels of interstitials (all in Si or Ge), this method was 0.08 eV off on average, or 7% of the gap (18% at worst), where guessing mid-gap is 27% off. Any that it didn't find in the gap (2) count as at its edge. That passed our mark. As it's run here, against 33 measured levels of 4d and 5d metals on a site (21 in Si or Ge), this method was 0.18 eV off on average, or 14% of the gap (35% at worst), and mostly too high, where guessing mid-gap is 26% off. Any that it didn't find in the gap (5) count as at its edge. That passed our mark. The tests of the method as it's run here weren't blind: the calculation, and our rules for which values count, were refined after results on those cases had been seen, though nothing was fitted to them. Formation energies were checked only for 8 interstitial 3d metals in Si, and were 0.43 eV (16%) from measured ones on average, and mostly too low.", "formation_energies": "They are VASP's, all lowered by 0.05 eV, which is our DFT code's difference from it on single points at a charge of 0, each with its own elements. That is because VASP's PAW files here are lighter."}, "values": {"host_band_gap_in_HSE06_eV": 1.15, "stable_charges": [1, 0], "transition_levels": [{"charges": "+1/0", "above_valence_band_eV": 0.21, "below_conduction_band_eV": 0.94}], "formation_energy_with_fermi_level_at_valence_band_top_eV": {"+2": 1.68, "+1": 1.37, "0": 1.58}, "formation_energy_with_fermi_level_in_mid_gap_eV": 1.58, "growth_for_these_energies": {"favours_the_defect": "most", "chemical_potentials_from_elements_at_0_K_eV": {"Pd": -0.83}, "in_equilibrium_with": ["solid InP from the Materials Project", "solid PdP₂ from the Materials Project", "solid Pd₂In₃ from the Materials Project"]}, "unpaired_electrons": {"+1": 1, "0": 0}, "capture_of_a_carrier": {"check_of_the_relaxation_energy": {"method": "r²SCAN+rVV10 in VASP, on its own structures, corrected for each cell's size", "in_the_first_supercell_at_one_k_point_eV": 0.15, "in_96_atoms_with_four_k_points_eV": 0.08, "note": "With those four the defect's level is a partly filled band, which can hide a real Jahn–Teller distortion, so that cell's value may itself be too low."}, "doubt": "In r²SCAN+rVV10 a larger supercell with four k-points makes the relaxation energy 47% lower. With those four the defect's level is a partly filled band, which can hide a real Jahn–Teller distortion, so that cell's value may itself be too low. Neither cell's value is known to be right. This capture's own is the first cell's, so it and the distance, Huang–Rhys factor, barrier and emission that go with it can't be trusted. The zero-phonon line doesn't depend on it.", "charge_before": 1, "captures": "electron", "zero_phonon_line_eV": 0.94, "relaxation_energy_eV": 0.15, "mean_phonon_energy_meV": 26, "huang_rhys_factor": null, "classical_barrier_to_nonradiative_capture_eV": null, "emission_peak_if_radiative_eV": null, "emission_width_at_300_K_eV": null}}, "bader_charges": {"method": "Bader's partition of r²SCAN+rVV10's density in our DFT code, on VASP's structures and spins, in units of e. They are usually much smaller than formal charges.", "by_the_cell's_charge": {"+1": {"guest": -0.17, "nearest_neighbours": [{"element": "In", "count": 3, "mean_charge": 0.93, "in_the_perfect_crystal": 0.93}, {"element": "P", "count": 3, "mean_charge": -0.86, "in_the_perfect_crystal": -0.96}]}, "0": {"guest": -0.25, "nearest_neighbours": [{"element": "In", "count": 3, "mean_charge": 0.94, "in_the_perfect_crystal": 0.93}, {"element": "P", "count": 3, "mean_charge": -0.92, "in_the_perfect_crystal": -0.96}]}}}, "second_code": {"method": "Our DFT code repeated the stable states in r²SCAN+rVV10 as single points on VASP's structures and spins, with its own PAW files and its own energies of the elements. It then searched each for a lower electronic state, with the spin free and the atoms held. The structures, the band edges, any change in a larger supercell and any hydrogen-like estimate are taken from the first calculation, so those aren't checked.", "levels_above_valence_band": {"(+1/0)": {"VASP_eV": 0.21, "dft_eV": 0.2, "difference_as_percent_of_the_gap": -1.0}}, "formation_energy_from_the_elements_in_mid_gap": {"VASP_eV": 0.8, "dft_eV": 0.75, "difference_as_percent": -6.4}, "search_by_charge": {"+1": "It found no state more than 0.05 eV lower.", "0": "It found no state more than 0.05 eV lower."}}, "g0w0": {"method": "Our DFT code ran G₀W₀ from r²SCAN, without spin–orbit coupling, on the host's own cell, with a k-mesh of 3×3×3, and on the defect's closed shells, with the supercell's 48 sites and one k-point. A closed shell's quasiparticle gives the level with the atoms held, and our own code corrects that for the cell's size, taking its charge as a point. VASP's energy of the relaxation that follows is added where an electron leaves, and subtracted where one arrives. A level that takes several electrons at once is the mean of its steps. These levels weren't converged in the cell's size or checked against measurements, and a d or f level can depend strongly on the functional from which G₀W₀ starts.", "host's_gap_eV": 1.13, "levels": {"(+1/0)": {"r²SCAN+rVV10's_level_as_percent_of_HSE06's_gap": 18, "G₀W₀'s_level_above_its_valence_band_eV": 0.19, "as_percent_of_its_gap": 17, "steps": [{"from_charge": 0, "to_charge": 1, "G₀W₀'s_level_with_the_atoms_held_eV": -0.12, "r²SCAN+rVV10's_relaxation_energy_eV": 0.17, "change_in_a_larger_supercell_eV": 0.14}]}}}}, "HSE06": {"method": {"name": "HSE06 supercell at one k-point, with the atoms relaxed from where r²SCAN+rVV10 left them after a search in PBEsol, and corrected for its size, with r²SCAN+rVV10's changes of energy in a larger supercell of 96 atoms at four k-points", "program": "Our DFT code, after the semilocal runs in VASP 6.6.1, with our own scripts for the search, the relaxations and the size correction", "known_error": "As it's run here, against 9 measured levels of interstitials (all in Si or Ge), this method was 0.13 eV off on average, or 12% of the gap (28% at worst), where guessing mid-gap is 26% off. Any that it didn't find in the gap (2) count as at its edge. That missed our pass mark, since it lacked over a fifth of the levels. It gave no value for 1 more. As it's run here, against 33 measured levels of 4d and 5d metals on a site (21 in Si or Ge), this method was 0.12 eV off on average, or 10% of the gap (32% at worst), and mostly too high, where guessing mid-gap is 26% off. Any that it didn't find in the gap (6) count as at its edge. That passed our mark. The tests of the method as it's run here weren't blind: the calculation, and our rules for which values count, were refined after results on those cases had been seen, though nothing was fitted to them."}, "values": {"host_band_gap_eV": 1.15, "stable_charges": [1, 0], "transition_levels": [{"charges": "+1/0", "above_valence_band_eV": 0.13, "below_conduction_band_eV": 1.01}]}}, "DD-RSH-CAM": {"method": {"name": "DD-RSH-CAM supercell at one k-point, with the atoms relaxed from where r²SCAN+rVV10 left them after a search in PBEsol, and corrected for its size, with r²SCAN+rVV10's changes of energy in a larger supercell of 96 atoms at four k-points", "program": "Our DFT code, after the semilocal runs in VASP 6.6.1, with our own scripts for the search, the relaxations and the size correction", "known_error": "As it's run here, against 9 measured levels of interstitials (all in Si or Ge), this method was 0.23 eV off on average, or 20% of the gap (54% at worst), and mostly too high, where guessing mid-gap is 26% off. Any that it didn't find in the gap (2) count as at its edge. That missed our pass mark, since it lacked over a fifth of the levels. It gave no value for 1 more. As it's run here, against 31 measured levels of 4d and 5d metals on a site (21 in Si or Ge), this method was 0.17 eV off on average, or 13% of the gap (32% at worst), and mostly too high, where guessing mid-gap is 25% off. Any that it didn't find in the gap (6) count as at its edge. That passed our mark. It gave no value for 2 more. The tests of the method as it's run here weren't blind: the calculation, and our rules for which values count, were refined after results on those cases had been seen, though nothing was fitted to them."}, "values": {"host_band_gap_eV": 1.18, "stable_charges": [1, 0], "transition_levels": [{"charges": "+1/0", "above_valence_band_eV": 0.15, "below_conduction_band_eV": 1.02}], "capture_of_a_carrier": {"check_of_the_relaxation_energy": {"method": "r²SCAN+rVV10 in VASP, on its own structures, corrected for each cell's size", "in_the_first_supercell_at_one_k_point_eV": 0.15, "in_96_atoms_with_four_k_points_eV": 0.08, "note": "With those four the defect's level is a partly filled band, which can hide a real Jahn–Teller distortion, so that cell's value may itself be too low."}, "doubt": "In r²SCAN+rVV10 a larger supercell with four k-points makes the relaxation energy 47% lower. With those four the defect's level is a partly filled band, which can hide a real Jahn–Teller distortion, so that cell's value may itself be too low. Neither cell's value is known to be right. This capture's own is the first cell's, so it and the distance, Huang–Rhys factor, barrier and emission that go with it can't be trusted. The zero-phonon line doesn't depend on it.", "charge_before": 1, "captures": "electron", "zero_phonon_line_eV": 1.02, "relaxation_energy_eV": 0.2, "mean_phonon_energy_meV": 25, "huang_rhys_factor": null, "classical_barrier_to_nonradiative_capture_eV": null, "emission_peak_if_radiative_eV": null, "emission_width_at_300_K_eV": null}}}}, "agreement": "The functionals r²SCAN+rVV10, HSE06 and DD-RSH-CAM agree that this defect can turn positive (a donor level), and that it is stable at a charge of +1 and 0. A level counts here however deep it is, and needn't dope the crystal. The one level that can be compared is (+1/0): r²SCAN+rVV10, HSE06 and DD-RSH-CAM put it 18%, 11% and 13% of the way up their gaps, and differ by 7% of the gap. These results aren't independent: the hybrids start from r²SCAN+rVV10's structures and spins, or from each other's, and try no other charge, and r²SCAN+rVV10 takes HSE06's band edges.", "formation_energy_from_the_elements_in_mid_gap": {"about": "The guest comes from its element at 0 K, and any atom that it replaces returns to its own, so no compound limits their chemical potentials. The Fermi level is in the middle of HSE06's gap, and each method has its own lowest charge there. The elements have r²SCAN's structures and magnetic orders in each method, but for weak moments and moves worth under 0.05 eV, and any change that r²SCAN found in a larger supercell is added in each. Unless it's noted otherwise, the r²SCAN and rev-vdW-DF2 values are VASP's, shifted by our DFT code's difference from it on single points in r²SCAN. The HSE06 value comes from the same code and supercells as its levels, with no dispersion forces. The rev-vdW-DF2 value comes from single points in VASP on r²SCAN's structures and spins, at each charge within 0.5 eV of the lowest in r²SCAN. HSE06's and rev-vdW-DF2's formation energies haven't been checked against measurements. HSE06's value rests on elemental Pd, and a hybrid is poorly suited to a metal with partly filled d bands.", "r²SCAN+rVV10": {"program": "VASP, shifted towards our DFT code", "charge": 0, "energy_eV": 0.75}, "HSE06": {"program": "our DFT code", "charge": 0, "energy_eV": 0.41, "by_charge_with_fermi_level_at_valence_band_top_eV": {"+1": 0.27, "0": 0.41}}, "rev-vdW-DF2": {"program": "VASP, shifted towards our DFT code", "charge": 0, "energy_eV": 0.78}, "agreement": {"on_the_sign": "they agree", "spread_eV": 0.37, "spread_as_percent_of_the_mean_size": 57}}, "explaining_quantities": {"about": "These are for the first supercell, and the charges that came out stable, except those whose energy is only an estimate. Each functional relaxes from the last one's structure, and stops once it's predicted to gain under 8 meV more (16 in r²SCAN, after its first step), so distances may be a few hundredths of an Å off its own minimum, or still the last one's. One k-point can split bonds that should be equal, by as much as 6% for a soft centre in a narrow gap, and so a splitting of that size doesn't show a real distortion. A guest's move off its site may be false too. Orbitals are Kohn–Sham ones at the supercell's one k-point, which misses the band edges, and count from that functional's own valence-band top with no correction for the cell's charge, so they aren't transition levels. The nearest atoms needn't all be bonded.", "host_band_edges_on_r²SCAN+rVV10's_structure_with_the_mean_potentials_aligned": {"r²SCAN+rVV10": {"valence_band_top_eV": 0.0, "conduction_band_bottom_eV": 0.81}, "HSE06": {"valence_band_top_eV": -0.21, "conduction_band_bottom_eV": 0.93}}, "host_static_permittivity_in_r²SCAN_principal_values": [13.2, 13.2, 13.2], "r²SCAN+rVV10": {"moments_and_shares": "within VASP's atomic spheres", "by_charge": {"+1": {"nearest_atoms_Å": {"P": [2.42, 2.45, 2.47], "In": [2.73, 2.73, 2.76]}, "largest_move_of_a_host_atom_Å": 0.17, "the_cell's_moment_μB": 1, "moment_on_the_guest_μB": 0.25, "highest_filled_orbital": {"eV": -0.27, "percent_on_the_guest": 28}, "lowest_empty_orbital": {"eV": 0.02, "percent_on_the_guest": 36}}, "0": {"no_atom_moved_in_this_functional": true, "nearest_atoms_Å": {"P": [2.49, 2.49, 2.5], "In": [2.75, 2.75, 2.77], "As": [3.06]}, "largest_move_of_a_host_atom_Å": 0.07, "the_cell's_moment_μB": 0, "highest_filled_orbital": {"eV": -0.1, "percent_on_the_guest": 38}, "lowest_empty_orbital": {"eV": 2.04, "percent_on_the_guest": 13}}}}, "HSE06": {"moments_and_shares": "Hirshfeld's and Voronoi's, in our DFT code", "by_charge": {"+1": {"no_atom_moved_in_this_functional": true, "nearest_atoms_Å": {"P": [2.42, 2.45, 2.47], "In": [2.73, 2.73, 2.76]}, "largest_move_of_a_host_atom_Å": 0.17, "the_cell's_moment_μB": 1, "moment_on_the_guest_μB": 0.27, "highest_filled_orbital": {"eV": -0.34, "percent_on_the_guest": 13}, "lowest_empty_orbital": {"eV": 0.4, "percent_on_the_guest": 24}}, "0": {"nearest_atoms_Å": {"P": [2.51, 2.51, 2.51], "In": [2.75, 2.75, 2.76], "As": [3.07]}, "largest_move_of_a_host_atom_Å": 0.07, "the_cell's_moment_μB": 0, "highest_filled_orbital": {"eV": -0.18, "percent_on_the_guest": 20}, "lowest_empty_orbital": {"eV": 2.46, "percent_on_the_guest": 7}}}}, "DD-RSH-CAM": {"moments_and_shares": "Hirshfeld's and Voronoi's, in our DFT code", "by_charge": {"+1": {"no_atom_moved_in_this_functional": true, "nearest_atoms_Å": {"P": [2.42, 2.45, 2.47], "In": [2.73, 2.73, 2.76]}, "largest_move_of_a_host_atom_Å": 0.17, "the_cell's_moment_μB": 1, "moment_on_the_guest_μB": 0.31, "highest_filled_orbital": {"eV": -0.39, "percent_on_the_guest": 10}, "lowest_empty_orbital": {"eV": 0.55, "percent_on_the_guest": 25}}, "0": {"nearest_atoms_Å": {"P": [2.51, 2.51, 2.51], "In": [2.75, 2.75, 2.76], "As": [3.07]}, "largest_move_of_a_host_atom_Å": 0.07, "the_cell's_moment_μB": 0, "highest_filled_orbital": {"eV": -0.24, "percent_on_the_guest": 17}, "lowest_empty_orbital": {"eV": 2.53, "percent_on_the_guest": 7}}}}}, "structure": {"host": {"relaxed_in": "r²SCAN+rVV10", "relaxed_by": "our DFT code", "cell": {"a": 5.934}, "sites": [["In", "4e", 0.2539, 0.2539, 0.2539], ["As", "1a", 0, 0, 0], ["P", "3c", 0, 0.5, 0.5]], "starting_structure": "an ordered model of a disordered alloy, made by putting other elements into a structure from the Materials Project or the Crystallography Open Database and relaxing it with the learned potential PET-OMat"}, "defect_in_r²SCAN+rVV10": {"supercell_vectors_Å": [[-5.934, -5.934, 5.934], [-5.934, 5.934, 5.934], [-5.934, 0.0, -11.868]], "the_16_nearest_atoms_from_the_guest_by_charge_Å": {"+1": [["P", 1.92, 1.03, 1.04], ["P", -1.06, -1.95, 1.05], ["P", -1.08, 1.05, -1.96], ["In", 0.33, 2.67, -0.46], ["In", 0.36, -0.44, 2.67], ["In", -2.7, -0.39, -0.43], ["As", 1.9, -1.93, -1.93], ["In", 3.44, -0.42, -0.43], ["In", 0.39, -0.42, -3.46], ["In", 0.4, -3.46, -0.42], ["P", -1.1, 1.08, 4.05], ["In", -2.53, 2.5, 2.49], ["P", -1.1, 4.06, 1.07], ["P", -4.09, 1.07, 1.07], ["As", 1.93, -1.95, 4.04], ["As", 1.92, 4.05, -1.94]], "0": [["P", -1.23, 1.21, -1.79], ["P", -1.23, -1.8, 1.22], ["P", 1.8, 1.23, 1.22], ["In", 0.25, -0.24, 2.73], ["In", 0.25, 2.73, -0.25], ["In", -2.74, -0.26, -0.25], ["As", 1.76, -1.77, -1.77], ["In", 3.28, -0.26, -0.24], ["In", 0.24, -0.26, -3.28], ["In", 0.25, -3.28, -0.26], ["P", -1.22, 4.19, 1.21], ["P", -1.22, 1.21, 4.19], ["P", -4.2, 1.22, 1.21], ["In", -2.66, 2.65, 2.65], ["As", 1.76, -1.79, 4.17], ["As", 1.77, 4.18, -1.78]]}}}, "notes": {"on all the methods": ["Charges from +4 to −2 were calculated, in a supercell of 48 atoms whose images lie 10.3 Å apart. There, at one mean-value k-point, away from Γ, VASP relaxed 108 defect structures with PBEsol, and then, with r²SCAN+rVV10, the best at each charge that the defect held. A relaxation stops, often at its first step in the second functional, once it is predicted to gain under 4 meV more in the first or 8 meV in the second (16 after its first step), and that gain is counted. One that runs out of steps may have up to 50 meV left. The size correction (after Kumagai and Oba) uses a static permittivity of 13.2. Of the structures in PBEsol, 72 began from random places, at charges of +2, +1 and 0. An earlier best structure at each such charge was also relaxed further in PBEsol, towards a tolerance of 0.2 meV. Where PBEsol left other forms near the best there, the lowest few were relaxed in r²SCAN+rVV10 too. Last, four in PBEsol began from the best structure of a nearby charge. That stage found no clearly lower state that is counted.", "Only its likeliest places and some random ones were calculated, so a lower one may have been missed.", "A guest that takes a host atom's site, and leaves that atom between the others, can count as this defect too, but the search often misses such forms. The values aren't compared with those of the two as separate defects, which may cost less.", "Only the nearest neighbours are listed, so longer bonds may be left out.", "Every value leaves out spin–orbit coupling, which in r²SCAN+rVV10 narrows the host's gap by 0.05 eV (6%).", "The host was relaxed with its symmetry kept. On a coarser k-mesh that both codes took, VASP's gap with the supercell's PAW files differs from our DFT code's in HSE06 by −0.004 eV (−0.3%), and in DD-RSH-CAM by −0.033 eV (−2.8%).", "DD-RSH-CAM's share of exact exchange comes from the electronic permittivity in r²SCAN, and wasn't made self-consistent. Fitted to the screening in the random-phase approximation on r²SCAN's bands, its inverse range is 1.20 Å⁻¹.", "The search can still miss a lower structure. In 91 settled defects of a random sample, twelve further random starting structures at each charge that they held lowered the least energy at some Fermi level by over 0.1 eV in 11, in r²SCAN's first supercell. The median of those falls was 0.4 eV (17% of the gap), and the largest 1.9 eV. Counting unstable charges too, 27 of 424 states fell by over 0.1 eV. This record's search had one more round than was tested there, and how often that still misses a structure wasn't measured.", "To scale any error here, 0.1 eV is 8.7% of this crystal's gap in HSE06. The tests and other runs of ours that the methods' notes cite mostly used earlier builds of the programs."], "on r²SCAN+rVV10": ["Aligned by the mean electrostatic potential, HSE06's valence-band top lies 0.21 eV below r²SCAN+rVV10's, and its conduction-band bottom 0.12 eV above r²SCAN+rVV10's, whose gap is 0.81 eV with the supercell's settings. Unless it is said below, a deep level stays put while those edges move, so its depth changes by that edge's shift.", "With r²SCAN+rVV10, VASP also relaxed the states that are stable or nearly so in a larger supercell, of 96 atoms whose images lie 14.5 Å apart, and corrected them likewise. That changed their energies by −0.14 eV at +1 and 0.00 eV at 0. In that cell they and the perfect crystal were last relaxed with four k-points in place of one, which by itself changed their energies by up to 0.05 eV. The results include those changes, while the structures and the relaxation that follows a capture are the first cell's. Any other charge takes the change of the nearest one that was repeated. Counting from the valence-band top, the first cell alone gave (+1/0) at 0.07 eV. A still larger cell might move (+1/0) by up to as much again, either way.", "At a charge of +1, with one unpaired electron and 56% of the atoms' spin on one Pd and one P, it has 3 P at 2.42 to 2.47 Å and 3 In at 2.73 to 2.76 Å. At a charge of 0, it has 3 P at 2.49 Å and 3 In at 2.76 Å.", "These energies put the crystal 4 meV per atom above its competing phases of other formulas, which is within the functional's error, so it is taken as level with them, which narrows the chemical potentials' range or fixes them. From its element at 0 K, whatever else that would form, it costs 0.83 eV less.", "At a charge of +1 the defect can capture an electron from the conduction-band bottom, which frees 0.94 eV. The atoms then move, by 3.6 amu^½ Å in mass-weighted distance, and give 0.15 eV to phonons. Of that relaxation, 0.04 eV is the correction for the cell's size, mostly for the ions' polarisation beyond it. The motion and its forces are only those within the cell. By the forces that set off that motion, the phonons' mean energy is 26 meV. Any error in HSE06's gap passes into these energies. This isn't the light of a transition within Pd's own d or f shells, which wasn't calculated. In our tests of an earlier version of this method in GaN, emission peaks were 0.15 to 0.9 eV too low, or 4 to 26% of its gap. In r²SCAN+rVV10 a larger supercell with four k-points makes the relaxation energy 47% lower. With those four the defect's level is a partly filled band, which can hide a real Jahn–Teller distortion, so that cell's value may itself be too low. Neither cell's value is known to be right. This capture's own is the first cell's, so it and the distance, Huang–Rhys factor, barrier and emission that go with it can't be trusted. The zero-phonon line doesn't depend on it.", "Where Pd has a partly filled d or f shell, its levels are less sure, since r²SCAN misplaces such a shell.", "These numbers aren't settled, and are only for information. With the Fermi level at the valence-band top, the formation energy came out at 3.92 eV at a charge of +4.", "With the Fermi level at the valence-band top, the formation energy is 2.75 eV at a charge of +3, 3.95 eV at −1 and 6.03 eV at −2. By these runs those charges are never stable, and in a larger cell the defect may not keep them.", "At a charge of +2, where it isn't stable, the last carriers may be the band's own, which only so small a cell holds near the defect. The level (+1/0) lies inside r²SCAN's own valence band, and would leave the gap if it moved with that edge to HSE06's.", "The chemical potentials rest on energies at 0 K in r²SCAN+rVV10, by our DFT code, of the elements, the host and any competing phases, each relaxed within its symmetry and searched for lower magnetic states in small cells. Those phases were picked from lists of known and predicted crystals by earlier calculations and learned potentials' estimates, so one may have been missed. Unmeasured cells that seem to be only the host with a little of the guest weren't counted."], "on HSE06": ["Our DFT code then relaxed the perfect cell and eight of the defect's structures in HSE06, on the same lattice but without dispersion forces. The perfect cell's atoms hardly moved. The valence-band top and the gap of 1.15 eV are HSE06's by our DFT code for the crystal's own cell, whose atoms were relaxed likewise, but on a k-mesh and with its symmetry kept. That hardly changed the gap.", "At each structure's end our DFT code searched for a lower electronic state, with the net spin free. The atoms were held in that search, so it can miss a state that is lower only once they have moved. For the states that count it found none more than 0.03 eV lower.", "With r²SCAN+rVV10, VASP also relaxed the states that are stable or nearly so in a larger supercell, of 96 atoms whose images lie 14.5 Å apart, and corrected them likewise. That changed their energies by −0.14 eV at +1 and 0.00 eV at 0. In that cell they and the perfect crystal were last relaxed with four k-points in place of one, which by itself changed their energies by up to 0.05 eV. HSE06 wasn't run in that cell, and its energies at those charges are given the same changes. A still larger cell might move a level by up to as much again, either way. Any other charge takes the change of the nearest one that was repeated.", "As the Fermi level rises through the gap, the defect's charge goes from +1 to 0. (+1/0) lies 0.13 eV above the valence-band top and 1.01 eV below the conduction-band bottom. No negative state was found to be stable in the gap.", "Counting from the valence-band top, the study from r²SCAN+rVV10's energies, in the same gap, has (+1/0) at 0.21 eV.", "At a charge of +1, with one unpaired electron and 49% of the atoms' spin on one Pd and one P, it has 3 P at 2.42 to 2.47 Å and 3 In at 2.73 to 2.76 Å. At a charge of 0, it has 3 P at 2.51 Å and 3 In at 2.76 Å.", "The defect's own relaxation in HSE06 gained 0.01 eV at +4, 0.02 eV at +3, 0.00 eV at +2, 0.00 eV at +1, 0.01 eV at 0, 0.01 eV at −1 and 0.01 eV at −2.", "Where Pd has a partly filled d or f shell, its levels are less sure, since its starting structures and spins come from semilocal functionals, and a hybrid too can misplace such a shell."], "on DD-RSH-CAM": ["Our DFT code then relaxed the perfect cell and eight of the defect's structures in DD-RSH-CAM, on the same lattice but without dispersion forces. The perfect cell's atoms hardly moved. The valence-band top and the gap of 1.18 eV are DD-RSH-CAM's by our DFT code for the crystal's own cell, whose atoms were relaxed likewise, but on a k-mesh and with its symmetry kept. That hardly changed the gap. DD-RSH-CAM's share of exact exchange falls from 100% at short range to 10% at long range, which is the inverse of the crystal's electronic permittivity, and is half way between at 0.4 Å.", "At each structure's end our DFT code searched for a lower electronic state, with the net spin free. The atoms were held in that search, so it can miss a state that is lower only once they have moved. For the states that count it found none more than 0.03 eV lower.", "With r²SCAN+rVV10, VASP also relaxed the states that are stable or nearly so in a larger supercell, of 96 atoms whose images lie 14.5 Å apart, and corrected them likewise. That changed their energies by −0.14 eV at +1 and 0.00 eV at 0. In that cell they and the perfect crystal were last relaxed with four k-points in place of one, which by itself changed their energies by up to 0.05 eV. DD-RSH-CAM wasn't run in that cell, and its energies at those charges are given the same changes. A still larger cell might move a level by up to as much again, either way. Any other charge takes the change of the nearest one that was repeated.", "As the Fermi level rises through the gap, the defect's charge goes from +1 to 0. (+1/0) lies 0.15 eV above the valence-band top and 1.02 eV below the conduction-band bottom. No negative state was found to be stable in the gap.", "Counting from the valence-band top, the study from r²SCAN+rVV10's energies, in HSE06's gap of 1.1 eV, has (+1/0) at 0.21 eV. That puts (+1/0) 0.94 eV below HSE06's conduction-band bottom.", "At a charge of +1, with one unpaired electron and 52% of the atoms' spin on one Pd and one P, it has 3 P at 2.42 to 2.47 Å and 3 In at 2.73 to 2.76 Å. At a charge of 0, it has 3 P at 2.51 Å and 3 In at 2.76 Å.", "The defect's own relaxation in DD-RSH-CAM gained 0.00 eV at +4, 0.00 eV at +3, 0.00 eV at +2, 0.00 eV at +1, 0.01 eV at 0, 0.02 eV at −1 and 0.01 eV at −2.", "At a charge of +1 the defect can capture an electron from the conduction-band bottom, which frees 1.02 eV. The atoms then move, by 3.6 amu^½ Å in mass-weighted distance, and give 0.20 eV to phonons. Of that relaxation, 0.04 eV is the correction for the cell's size, mostly for the ions' polarisation beyond it. The motion and its forces are only those within the cell. By the forces that set off that motion, the phonons' mean energy is 25 meV. Any error in DD-RSH-CAM's gap passes into these energies. This isn't the light of a transition within Pd's own d or f shells, which wasn't calculated. This hybrid's light, as it's calculated here, wasn't checked against measurement. In r²SCAN+rVV10 a larger supercell with four k-points makes the relaxation energy 47% lower. With those four the defect's level is a partly filled band, which can hide a real Jahn–Teller distortion, so that cell's value may itself be too low. Neither cell's value is known to be right. This capture's own is the first cell's, so it and the distance, Huang–Rhys factor, barrier and emission that go with it can't be trusted. The zero-phonon line doesn't depend on it.", "Where Pd has a partly filled d or f shell, its levels are less sure, since its starting structures and spins come from semilocal functionals, and a hybrid too can misplace such a shell."]}, "run_times": ["HSE06 single point, with a search for lower states, in our DFT code (48 atoms): 433 s on 8 vCPUs (Intel Xeon).", "HSE06 relaxation, with a search for lower states, in our DFT code, 9 runs (48 to 49 atoms): 218 to 1,288 s each on 8 vCPUs (AMD EPYC, Intel Xeon).", "HSE06 band edges of the host in our DFT code, 2 runs (8 atoms): 9 to 12 s each on 16 vCPUs (AMD EPYC, Intel Xeon).", "HSE06 relaxation of the host's own cell in our DFT code (8 atoms): 31 s on 8 vCPUs (Intel Xeon).", "DD-RSH-CAM single point, with a search for lower states, in our DFT code, 2 runs (48 to 49 atoms): 160 to 633 s each on 8 vCPUs (Intel Xeon).", "DD-RSH-CAM relaxation, with a search for lower states, in our DFT code, 9 runs (48 to 49 atoms): 273 to 1,687 s each on 8 vCPUs (AMD EPYC, Intel Xeon).", "DD-RSH-CAM band edges of the host in our DFT code, 2 runs (8 atoms): 8 to 16 s each on 16 vCPUs (AMD EPYC, Intel Xeon).", "DD-RSH-CAM relaxation of the host's own cell in our DFT code (8 atoms): 18 s on 8 vCPUs (AMD EPYC).", "HSE06 single point of a reference in our DFT code (1 atoms): 12 s on 8 vCPUs (AMD EPYC).", "r²SCAN+rVV10 single point, with a search for lower states, in our DFT code, 3 runs (48 to 49 atoms): 34 to 124 s each on 8 vCPUs (AMD EPYC, Intel Xeon).", "r²SCAN+rVV10 single point of a reference in our DFT code (1 atoms): 4 s on 8 vCPUs (Intel Xeon).", "G₀W₀ of the host in our DFT code (8 atoms): 25 s on 16 vCPUs (Intel Xeon).", "G₀W₀ of a doped supercell in our DFT code (49 atoms): 153 s on 16 vCPUs (AMD EPYC)."]}